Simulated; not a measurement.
{"material": "amorphous SiO₂/largely crystalline HfO₂ with an oxide layer of 75% Y and 25% Ge", "family": "dipole layers between amorphous silica and largely crystalline hafnia", "design": {"dopant": "Y", "codopant": "Ge", "share": 25}, "added_cations_1e14_per_cm2": {"Ge": 1.81, "Y": 5.44}, "method": "Learned potentials made this structure. NEP89 quenched the two films, and PET-MAD relaxed them, and then, with every mass set to 25 u, melted the middle of the stack at 5000 K, held it at 3200 K for 4.5 ps, cooled it to 1400 K in 9 ps and then to 100 K, and relaxed it. r²SCAN at 500 eV (PAW, Γ point, dipole correction) then relaxed it for up to 12 steps, towards 0.12 eV/Å. Atoms tagged 0 stayed where the potentials put them, and those tagged 2 moved as one body. The undoped stacks' and crystalline oxides' values were calculated beforehand in the DFT code, with the same PAW files. A threshold shift is the vacuum step of a blank, which is the same stack with a layer of HfO₂, less this stack's.", "check_against_measurements": "This method missed its check: for six elements, differences between mean shifts were 0.32 V off, where 0.25 was allowed and predicting no change gives 0.44. That supports a large change's direction, and not its size. The other quantities are unchecked. No measured shift was compared for Ge. Measured with Y alone, in other stacks: −0.14 V for 0.1 nm of its oxide, and −0.22 V for 0.7 nm (Zheng et al., IEEE Transactions on Electron Devices, 2022).", "limits": "There is no silicon channel, gate metal or fixed charge, and the layer was put at the interface by hand. The potentials have no explicit long-range electrostatics. PET-MAD's energies favour large dipoles more than r²SCAN's do, so it probably exaggerates differences between layers. The slab's free faces can set its gap. The melt's height is fixed by an assumed volume for each oxide, which the added thickness mostly repeats.", "note": "This is one small glass. Its step scatters from glass to glass by 0.6 to 1.2 V, depending on the layer, so only the mean of many is a prediction. A state's shares are as the DFT code divides it among the atoms, and another division would give other shares.", "zero_of_the_shifts": "The blank only adds HfO₂ to HfO₂, which should shift nothing, yet its vacuum step lies 0.26 ± 0.05 V from that of the stack with no layer, for an unknown cause. So the zero of these shifts is unsure by about that much, and those from the blank were mostly more negative than the measured ones.", "threshold_shift_of_all_cells_V": {"mean": -0.322, "standard_error": 0.075, "cells": 128, "mean_from_the_stack_with_no_layer": -0.057}, "r2SCAN": {"vacuum_step_hafnia_less_silica_eV": -0.393, "slab_gap_eV": 4.099, "highest_filled_state_shares": {"O": 0.95, "Si": 0.0, "Hf": 0.05, "Y": 0.0, "Ge": 0.0}, "lowest_empty_state_shares": {"O": 0.5, "Si": 0.06, "Hf": 0.29, "Y": 0.09, "Ge": 0.06}, "threshold_shift_V": -1.192, "largest_force_left_eV_per_angstrom": 0.206, "dopants": {"Ge": {"effective_coordination_number": 3.95, "oxygen_bond_angstrom": 1.77, "share_of_its_oxygens_on_Si": 0.12, "share_of_its_oxygens_on_Hf": 0.5}, "Y": {"effective_coordination_number": 5.67, "oxygen_bond_angstrom": 2.282, "share_of_its_oxygens_on_Si": 0.4, "share_of_its_oxygens_on_Hf": 0.63}}, "Si_O_Si_bridges": 42, "oxygens_on_one_Si": 12, "O_O_bonds": 0}, "structure_from_the_learned_potentials": {"cell_angstrom": [10.5, 10.5, 29.0], "elements": "O O Si O O O O Si O O O Si O O O Si O Si Si O O O O O O O Si O Si Si O O O Si O O Si O Si O Si O O O O Si O O Si O Si O O O O Si O O Si O O Si Si O O Si Si O Si Si O O O Hf O Hf O Hf Hf Hf Hf Hf O O O O O Hf O O O O O O O Hf O Hf O Hf O Hf O O Hf O Hf O Hf O O O Hf O O O O Hf O O O O O Hf O Hf Hf O O O Hf O Hf O O O O Hf O Hf O O O O Y O Y O O Y O O O Ge O O Ge O O Y O O Y O Y", "tags": "011101100111100111110100110110010101000001100110000011000111101100001101111222121222221211121211222122211122121111222122121211211211111122222121111111111111111111111", "positions_angstrom": [[8.967, 6.445, 8.218], [10.418, 3.162, 12.208], [9.184, 4.331, 11.935], [4.881, 6.836, 9.748], [9.405, 0.626, 8.104], [6.188, 4.868, 10.821], [9.33, 4.77, 10.354], [9.169, 3.607, 6.349], [5.308, 5.463, 5.39], [9.496, 9.57, 15.439], [6.334, 9.86, 10.552], [7.053, 8.579, 11.28], [1.641, 8.939, 12.063], [7.286, 8.563, 7.981], [1.901, 3.538, 7.631], [0.548, 2.219, 11.028], [9.791, 1.323, 10.464], [2.0, 4.292, 9.026], [9.892, 0.01, 9.476], [3.186, 9.698, 10.025], [4.008, 9.13, 7.47], [3.577, 4.712, 9.228], [6.119, 5.39, 7.822], [0.86, 5.498, 8.891], [1.667, 9.858, 14.5], [4.994, 9.525, 14.625], [3.455, 10.267, 8.466], [9.676, 10.25, 17.823], [1.895, 10.062, 10.956], [6.698, 5.622, 6.271], [3.082, 10.198, 5.308], [0.915, 10.101, 9.686], [2.336, 0.606, 7.642], [1.637, 8.46, 13.644], [7.866, 4.524, 5.924], [7.86, 3.388, 12.119], [9.377, 0.523, 6.477], [7.292, 7.122, 5.915], [1.704, 3.716, 6.028], [3.676, 7.601, 5.175], [1.979, 0.696, 6.047], [1.588, 1.074, 11.698], [5.906, 7.526, 11.983], [3.804, 6.419, 7.355], [4.608, 0.813, 8.988], [3.988, 4.426, 13.202], [4.59, 0.538, 12.075], [8.884, 2.026, 6.024], [8.414, 7.812, 8.892], [9.402, 3.874, 7.934], [4.685, 5.792, 8.546], [0.396, 0.261, 5.899], [1.455, 3.168, 10.082], [9.14, 5.579, 12.895], [2.661, 4.949, 5.465], [9.754, 5.168, 8.839], [0.123, 4.007, 5.666], [7.229, 10.294, 16.756], [8.775, 0.068, 16.479], [4.181, 5.771, 12.213], [7.578, 7.427, 10.23], [7.172, 8.71, 6.347], [6.347, 3.408, 11.588], [6.1, 2.119, 10.641], [8.358, 9.813, 5.978], [4.127, 9.036, 5.854], [3.829, 6.07, 5.772], [2.122, 2.226, 5.471], [5.339, 6.205, 11.153], [5.334, 0.671, 10.558], [5.762, 9.239, 5.681], [9.313, 9.0, 9.509], [2.817, 7.469, 13.978], [6.572, 6.532, 19.519], [9.508, 2.338, 19.02], [3.864, 9.444, 22.291], [0.363, 5.563, 23.77], [2.111, 1.608, 23.394], [3.32, 8.283, 18.217], [7.36, 4.2, 22.301], [4.689, 5.171, 16.658], [2.112, 6.86, 23.399], [9.102, 5.61, 21.819], [7.364, 8.008, 23.825], [9.1, 0.359, 21.807], [0.362, 8.006, 23.821], [1.699, 7.875, 16.861], [0.362, 4.197, 22.296], [7.449, 9.687, 20.137], [2.189, 10.074, 18.014], [1.261, 1.203, 16.216], [5.615, 8.33, 22.01], [8.361, 4.136, 17.488], [2.111, 5.609, 21.815], [0.477, 4.359, 20.285], [0.879, 9.623, 16.351], [7.36, 2.755, 23.823], [7.362, 9.446, 22.291], [9.108, 3.084, 22.007], [9.007, 0.507, 19.67], [9.111, 8.33, 22.007], [0.361, 9.445, 22.292], [7.356, 0.313, 23.765], [4.176, 1.472, 19.386], [6.095, 8.606, 16.617], [0.351, 10.272, 20.154], [9.108, 1.609, 23.393], [5.61, 3.083, 22.009], [2.166, 0.652, 19.758], [5.613, 5.612, 21.817], [6.772, 1.51, 19.155], [2.674, 6.796, 19.272], [0.181, 2.727, 17.206], [3.646, 9.577, 20.099], [3.863, 0.31, 23.764], [2.114, 3.08, 22.004], [0.362, 2.753, 23.816], [9.174, 4.47, 19.424], [5.609, 0.36, 21.805], [3.862, 8.004, 23.821], [5.526, 5.181, 18.541], [2.112, 8.33, 22.007], [0.372, 4.711, 17.912], [5.614, 6.859, 23.403], [6.831, 7.664, 15.019], [5.505, 3.163, 19.351], [5.61, 1.606, 23.394], [9.01, 1.669, 16.211], [3.787, 4.031, 20.137], [0.354, 0.312, 23.764], [5.567, 10.354, 19.499], [8.487, 6.33, 19.354], [2.156, 4.904, 19.258], [6.647, 4.813, 15.731], [5.094, 3.01, 17.256], [7.22, 4.138, 20.172], [7.359, 5.563, 23.781], [9.111, 6.86, 23.403], [3.859, 2.752, 23.823], [3.862, 4.196, 22.298], [2.109, 0.357, 21.811], [2.846, 4.873, 17.244], [3.862, 5.562, 23.773], [1.792, 2.275, 18.52], [8.783, 7.518, 13.923], [3.621, 1.495, 14.745], [6.99, 2.605, 16.078], [4.26, 5.13, 14.656], [0.703, 3.638, 15.461], [1.006, 5.826, 15.869], [6.352, 1.505, 14.41], [4.738, 10.042, 17.518], [5.236, 3.466, 12.77], [4.948, 0.637, 13.891], [2.587, 3.725, 13.139], [0.398, 7.584, 14.178], [7.941, 5.643, 16.622], [4.439, 7.272, 16.604], [9.329, 6.265, 15.834], [4.857, 7.395, 14.005], [8.094, 8.928, 12.401], [5.533, 8.201, 18.917], [1.578, 2.088, 14.094], [7.088, 6.964, 17.462], [3.471, 1.367, 17.01]]}, "structure_after_r2SCAN": {"cell_angstrom": [10.5, 10.5, 29.0], "elements": "O O Si O O O O Si O O O Si O O O Si O Si Si O O O O O O O Si O Si Si O O O Si O O Si O Si O Si O O O O Si O O Si O Si O O O O Si O O Si O O Si Si O O Si Si O Si Si O O O Hf O Hf O Hf Hf Hf Hf Hf O O O O O Hf O O O O O O O Hf O Hf O Hf O Hf O O Hf O Hf O Hf O O O Hf O O O O Hf O O O O O Hf O Hf Hf O O O Hf O Hf O O O O Hf O Hf O O O O Y O Y O O Y O O O Ge O O Ge O O Y O O Y O Y", "tags": "011101100111100111110100110110010101000001100110000011000111101100001101111222121222221211121211222122211122121111222122121211211211111122222121111111111111111111111", "positions_angstrom": [[8.967, 6.445, 8.218], [10.452, 3.165, 12.174], [9.248, 4.342, 11.924], [4.912, 6.836, 9.735], [9.405, 0.626, 8.104], [6.253, 4.846, 10.783], [9.328, 4.754, 10.338], [9.169, 3.607, 6.349], [5.308, 5.463, 5.39], [9.629, 9.593, 15.22], [6.364, 9.841, 10.5], [7.084, 8.578, 11.263], [1.251, 8.981, 11.857], [7.286, 8.563, 7.981], [1.901, 3.538, 7.631], [0.543, 2.214, 10.991], [9.767, 1.301, 10.489], [1.997, 4.299, 9.022], [9.871, 0.014, 9.47], [3.15, 9.659, 9.992], [4.008, 9.13, 7.47], [3.575, 4.717, 9.222], [6.119, 5.39, 7.822], [0.86, 5.498, 8.891], [1.725, 9.924, 14.269], [5.228, 9.484, 14.583], [3.455, 10.267, 8.466], [9.873, 10.364, 17.566], [1.824, 10.068, 10.838], [6.698, 5.622, 6.271], [3.082, 10.198, 5.308], [0.92, 10.2, 9.528], [2.336, 0.606, 7.642], [1.772, 8.547, 13.368], [7.866, 4.524, 5.924], [7.917, 3.417, 12.158], [9.377, 0.523, 6.477], [7.292, 7.122, 5.915], [1.704, 3.716, 6.028], [3.676, 7.601, 5.175], [1.979, 0.696, 6.047], [1.612, 1.073, 11.605], [5.991, 7.489, 11.971], [3.804, 6.419, 7.355], [4.608, 0.813, 8.988], [4.011, 4.378, 13.099], [4.64, 0.515, 12.023], [8.884, 2.026, 6.024], [8.414, 7.812, 8.892], [9.402, 3.874, 7.934], [4.685, 5.792, 8.546], [0.396, 0.261, 5.899], [1.433, 3.161, 10.039], [9.254, 5.611, 12.852], [2.661, 4.949, 5.465], [9.754, 5.168, 8.839], [0.123, 4.007, 5.666], [7.413, 10.301, 16.651], [8.915, 0.125, 16.244], [4.256, 5.719, 12.146], [7.588, 7.411, 10.214], [7.172, 8.71, 6.347], [6.418, 3.406, 11.584], [6.158, 2.115, 10.638], [8.358, 9.813, 5.978], [4.127, 9.036, 5.854], [3.829, 6.07, 5.772], [2.122, 2.226, 5.471], [5.417, 6.195, 11.118], [5.384, 0.668, 10.53], [5.762, 9.239, 5.681], [9.332, 8.991, 9.505], [3.22, 7.983, 13.221], [6.697, 6.593, 19.317], [9.567, 2.391, 18.743], [3.975, 9.472, 22.049], [0.473, 5.591, 23.529], [2.222, 1.636, 23.152], [3.463, 8.302, 18.013], [7.47, 4.228, 22.059], [4.76, 5.165, 16.529], [2.223, 6.888, 23.157], [9.213, 5.638, 21.577], [7.475, 8.036, 23.584], [9.21, 0.388, 21.566], [0.472, 8.034, 23.58], [1.888, 7.892, 16.608], [0.472, 4.225, 22.054], [7.572, 9.682, 19.889], [2.32, 10.077, 17.803], [1.422, 1.195, 16.044], [5.725, 8.358, 21.768], [8.348, 4.277, 17.198], [2.222, 5.637, 21.574], [0.551, 4.397, 20.044], [1.026, 9.631, 16.161], [7.47, 2.783, 23.582], [7.472, 9.474, 22.049], [9.219, 3.112, 21.765], [9.084, 0.553, 19.429], [9.222, 8.358, 21.765], [0.471, 9.473, 22.051], [7.467, 0.341, 23.523], [4.314, 1.516, 19.153], [6.232, 8.697, 16.39], [0.445, 10.306, 19.917], [9.218, 1.637, 23.151], [5.721, 3.111, 21.768], [2.257, 0.651, 19.536], [5.724, 5.64, 21.576], [6.924, 1.538, 19.03], [2.775, 6.813, 19.028], [0.32, 2.687, 17.008], [3.757, 9.616, 19.878], [3.974, 0.338, 23.522], [2.224, 3.108, 21.762], [0.473, 2.781, 23.575], [9.266, 4.539, 19.125], [5.72, 0.388, 21.564], [3.973, 8.033, 23.58], [5.621, 5.241, 18.36], [2.223, 8.358, 21.765], [0.434, 4.696, 17.676], [5.724, 6.887, 23.162], [7.064, 7.666, 14.855], [5.655, 3.194, 19.142], [5.72, 1.634, 23.152], [9.115, 1.722, 15.934], [3.912, 4.063, 19.91], [0.464, 0.34, 23.522], [5.686, 10.385, 19.29], [8.607, 6.403, 19.151], [2.261, 4.916, 19.1], [6.634, 4.976, 15.414], [5.295, 3.05, 17.02], [7.34, 4.193, 19.931], [7.469, 5.591, 23.539], [9.221, 6.888, 23.161], [3.969, 2.78, 23.582], [3.973, 4.225, 22.056], [2.22, 0.386, 21.569], [2.939, 4.804, 17.118], [3.972, 5.59, 23.531], [1.9, 2.29, 18.344], [9.037, 7.616, 13.793], [3.784, 1.44, 14.625], [7.147, 2.771, 15.697], [4.067, 5.121, 14.56], [0.86, 3.602, 15.27], [1.094, 5.762, 15.761], [6.531, 1.421, 14.214], [4.868, 10.097, 17.316], [5.355, 3.492, 12.813], [5.093, 0.565, 13.792], [2.689, 3.578, 12.872], [0.76, 7.492, 14.061], [7.961, 5.797, 16.316], [4.577, 7.264, 16.38], [9.457, 6.341, 15.665], [4.964, 7.289, 13.985], [8.178, 8.973, 12.312], [5.601, 8.231, 18.718], [1.714, 1.984, 13.94], [7.183, 7.049, 17.287], [3.633, 1.43, 16.867]]}, "run_times": ["melt and quench of 2 cells with the learned potential PET-MAD, 64 runs (165 atoms): 2,286 to 6,324 s each on 4 vCPUs (AMD EPYC, Intel Xeon).", "r²SCAN relaxation, 128 runs (165 atoms): 93 to 1,275 s each on 16 vCPUs (AMD EPYC, Intel Xeon).", "HSE06 single point, 4 runs (165 atoms): 415 to 929 s each on 16 vCPUs (AMD EPYC, Intel Xeon)."]}